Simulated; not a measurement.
{"formula": "NaCaB5O6(OH)6·5H2O", "space_group": "P-1", "property": "the elastic constants, and the bulk, shear and Young's moduli", "method": {"name": "small strains, starting from the crystal as relaxed in BLYP", "program": "our DFT code", "run_in": "BLYP", "as_run": ["Our DFT code strained the relaxed crystal, in BLYP."], "by_quantity": ["bulk modulus: BLYP, Hill's mean"], "in_general": "The cell is strained slightly along each independent direction, its atoms are relaxed, and the elastic constants are read from the stresses, in the ground state's own method and magnetic order. The moduli are Hill's means for a dense polycrystal at 0 K. They say how a perfect crystal gives at first, and nothing of when it yields or breaks. Our DFT code, VASP or ABINIT gives the forces and stresses, and our own scripts fit the constants to them. Outside our DFT code they also relax the atoms, and they correct VASP's stress for its cutoff."}, "notes": ["Our DFT code strained the relaxed crystal, in BLYP."], "values": {"bulk_modulus_in_GPa": 26, "shear_modulus_in_GPa": 15, "Young's_modulus_in_GPa": 39}, "structure": {"cell": {"a": 6.812, "b": 9.009, "c": 13.159, "alpha": 105.06, "beta": 90.12, "gamma": 109.84}, "sites": [["Na", "2i", 0.2432, 0.4714, 0.0009], ["Ca", "2i", 0.3034, 0.141, 0.5234], ["H", "2i", 0.0324, 0.7876, 0.5503], ["H", "2i", 0.0895, 0.5736, 0.8391], ["H", "2i", 0.0833, 0.0784, 0.707], ["H", "2i", 0.1021, 0.0978, 0.9198], ["H", "2i", 0.1256, 0.1488, 0.1121], ["H", "2i", 0.1167, 0.389, 0.3202], ["H", "2i", 0.1454, 0.8209, 0.8184], ["H", "2i", 0.19, 0.4268, 0.6299], ["H", "2i", 0.3075, 0.0695, 0.7248], ["H", "2i", 0.3359, 0.1892, 0.9708], ["H", "2i", 0.2819, 0.5874, 0.4724], ["H", "2i", 0.3234, 0.7999, 0.09], ["H", "2i", 0.3313, 0.7916, 0.9666], ["H", "2i", 0.4314, 0.528, 0.6412], ["H", "2i", 0.4047, 0.3641, 0.8049], ["H", "2i", 0.4943, 0.4451, 0.1772], ["B", "2i", 0.1, 0.6567, 0.229], ["B", "2i", 0.2145, 0.7696, 0.4235], ["B", "2i", 0.2116, 0.1884, 0.2727], ["B", "2i", 0.3264, 0.9531, 0.2982], ["B", "2i", 0.4336, 0.8243, 0.7721], ["O", "2i", 0.0012, 0.4754, 0.8594], ["O", "2i", 0.0603, 0.1175, 0.1736], ["O", "2i", 0.0722, 0.8404, 0.493], ["O", "2i", 0.0852, 0.6351, 0.329], ["O", "2i", 0.1566, 0.3146, 0.3504], ["O", "2i", 0.191, 0.1886, 0.9788], ["O", "2i", 0.2097, 0.8029, 0.2099], ["O", "2i", 0.2052, 0.0634, 0.3267], ["O", "2i", 0.2343, 0.1391, 0.7065], ["O", "2i", 0.2504, 0.7648, 0.8198], ["O", "2i", 0.3223, 0.4272, 0.6], ["O", "2i", 0.3342, 0.7056, 0.4838], ["O", "2i", 0.3694, 0.9057, 0.3926], ["O", "2i", 0.388, 0.7645, 0.0249], ["O", "2i", 0.4306, 0.2612, 0.239], ["O", "2i", 0.4716, 0.9645, 0.7413], ["O", "2i", 0.4816, 0.4675, 0.8583]], "relaxed_in": "BLYP", "starting_structure": "a measured one from the Crystallography Open Database"}, "notes_on_the_results": {"notes": ["Elastic constants in GPa (atoms relaxed under strains of about 1%, x along a and y in the plane of a and b): C₁₁ = 61.5, C₁₂ = 10.6, C₁₃ = 10.5, C₂₂ = 57.8, C₂₃ = 16.8, C₃₃ = 53.9, C₄₄ = 14.1, C₅₅ = 13.2, C₆₆ = 11.2, C₁₄ = 2.8, C₁₅ = −1.1, C₁₆ = 3.5, C₂₄ = −2.8, C₂₅ = 0.8, C₂₆ = 7.9, C₃₄ = 1.1, C₃₅ = −2.1, C₃₆ = 3.9, C₄₅ = 3.2, C₄₆ = 0.4, C₅₆ = −0.8.", "A polycrystal, by Hill's mean: bulk modulus 26.5 GPa, shear modulus 15.4 GPa, Young's modulus 38.7 GPa, Poisson's ratio 0.26."]}, "run_times": {"this_calculation": ["Our DFT code, BLYP relaxation in a fixed cell for the elastic constants, 13 runs (80 atoms, 30 k-points): from 19 s (1 step) to 70 s (9 steps) on 16 vCPUs, summing to 11 min."]}}